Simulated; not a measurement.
{"formula": "Cu2Au2In", "space_group": "C2/m", "property": "plasma frequency and Fermi velocity", "method": {"name": "r²SCAN", "program": "The DFT code and BoltzTraP2 26.3.1", "known_error": "In our tests on 28 metals, its plasma frequencies missed the measured ones by 13% in the median and were mostly too high, most of all in the magnets Fe and FeSn, at 1.7 and 2.6 times the measured."}, "notes": ["BoltzTraP2 interpolated the bands from 1877 irreducible k-points. The sums over the Fermi surface are at 300 K, without spin–orbit coupling. The plasma frequency is Drude's, unscreened. All electrons are taken to have one mean free path λ, which isn't calculated. Correlations that make electrons heavier are left out."], "structure": {"cell": {"a": 9.003, "b": 3.996, "c": 6.239, "beta": 134.88}, "sites": [["Cu", "4i", 0.4012, 0, 0.2123], ["Au", "4i", 0.2018, 0, 0.6188], ["In", "2a", 0, 0, 0]], "relaxed_in": "r²SCAN", "starting_structure": "a calculated one from the Alexandria database"}, "values": {"plasma_frequency_eV": 8.25, "rms_fermi_velocity_1e5_m_per_s": 11.9, "resistivity_times_mean_free_path_1e-16_ohm_m2": 8.92, "lowest_plasma_frequency_eV": 7.99, "highest_plasma_frequency_eV": 8.61, "resistivity_times_mean_free_path_along_best_axis_1e-16_ohm_m2": 8.37, "resistivity_times_mean_free_path_along_worst_axis_1e-16_ohm_m2": 9.24}, "ground_state": {"method": "r²SCAN", "program": "dft", "energy_above_hull_meV_per_atom": 65, "magnetic_order": "none"}, "notes_on_the_results": {"notes": ["The plasma frequency is 8.61 eV at 16° from the normal to the ab plane, 8.14 along b and 7.99 at 16° from a, with a root mean square of 8.25. On their own k-mesh, these sums have 0.29 states per eV and atom at the Fermi level.", "The resistivity times λ is 8.37 × 10⁻¹⁶ Ω m² at 17° from the normal to the ab plane, 9.21 along b and 9.24 at 17° from a, with a harmonic mean of 8.92."]}, "run_times": {"this_property": ["r²SCAN single point with band energies, 3 runs (5 atoms, 600 k-points): from 21 s to 28 s (both of those: bands at 320 k-points) on 4 vCPUs (AMD EPYC), summing to 71 s.", "r²SCAN single point with band energies, 3 runs (5 atoms, 600 k-points): from 10 s (bands at 694 k-points) to 12 s (bands at 939 k-points) on 16 vCPUs (AMD EPYC), summing to 32 s.", "BoltzTraP2, band interpolation and Boltzmann transport, 3 runs (5 atoms, 4 bands): from 11 s (248 irreducible k-points) to 26 s (1,877 irreducible k-points) on 4 vCPUs (Intel Xeon), summing to 50 s.", "Together these used 17 vCPU-minutes."]}}